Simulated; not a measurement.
{"formula": "DyVO4", "space_group": "I4_1/amd", "property": "the elastic constants, and the bulk, shear and Young's moduli", "method": {"name": "small strains, starting from the crystal as relaxed in r²SCAN", "program": "our DFT code", "run_in": "r²SCAN", "as_run": ["Our DFT code strained the relaxed crystal, in r²SCAN."], "in_general": "The cell is strained slightly along each independent direction, its atoms are relaxed, and the elastic constants are read from the stresses, in the ground state's own method and magnetic order. The moduli are Hill's means for a dense polycrystal at 0 K. They say how a perfect crystal gives at first, and nothing of when it yields or breaks. Our DFT code, VASP or ABINIT gives the forces and stresses, and our own scripts fit the constants to them. Outside our DFT code they also relax the atoms, and they correct VASP's stress for its cutoff.", "caveats": ["Our PAW files hold the 4f electrons of Dy in the core, as those of a trivalent ion, so its 4f moments and levels are left out unless a method treats that shell by name."]}, "notes": ["Our DFT code strained the relaxed crystal, in r²SCAN."], "caution": "Some of these results are doubtful; see the notes after them.", "structure": {"origin_choice": 2, "cell": {"a": 7.121, "c": 6.269}, "sites": [["Dy", "4a", 0, 0.75, 0.125], ["V", "4b", 0, 0.25, 0.375], ["O", "16h", 0, 0.066, 0.2007]], "relaxed_in": "r²SCAN", "starting_structure": "a measured one from the Crystallography Open Database"}, "values": {"bulk_modulus_in_GPa": 145, "shear_modulus_in_GPa": 55, "Young's_modulus_in_GPa": 146}, "notes_on_the_results": {"notes": ["Elastic constants in GPa (atoms relaxed under strains of about 1%, x along a and y in the plane of a and b): C₁₁ = 265, C₁₂ = 50.9, C₁₃ = 90.9, C₃₃ = 331, C₄₄ = 49.9, C₆₆ = 18.2.", "A polycrystal, by Hill's mean: bulk modulus 145 GPa, shear modulus 54.6 GPa, Young's modulus 146 GPa, Poisson's ratio 0.33. The crystal is so anisotropic that the mean is only a rough guide, since Reuss's and Voigt's bounds put the shear modulus between 43.7 and 65.5 GPa."]}, "run_times": {"this_calculation": ["Our DFT code, r²SCAN relaxation in a fixed cell for the elastic constants, 3 runs (12 atoms, 5×5×5 k-mesh): from 15 s (4 steps) to 1.8 min (6 steps) on 16 vCPUs (Intel Xeon), summing to 2.4 min.", "Our DFT code, r²SCAN relaxation in a fixed cell for the elastic constants (12 atoms, 5×5×5 k-mesh, 4 steps): 25 s on 4 vCPUs (Intel Xeon).", "Together these used 39 vCPU-minutes."]}}